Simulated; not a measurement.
{"formula": "AgScS2", "space_group": "R-3m", "property": "orbital make-up of the electronic states", "method": {"name": "r²SCAN, with Löwdin's projections of the states", "program": "our DFT code", "known_error": "In our tests on 61 crystals, our DFT code and VASP agreed within 0.05 eV on a centre and 1 point on a share nine times in ten, but another choice of orbitals often changes a share by 10 to 60% of itself, and typically moves a centre by 0.1 eV, or by 0.3 for an early metal's d and 0.7 for a metal's p."}, "notes": ["Our DFT code projects the states on free atoms' orbitals, made orthogonal by Löwdin's method, and our own script averages over energy, so counts and shares are approximate.", "A shell's centre is the mean energy of the middle 80% of its filled states, over all its element's atoms, and its marks are the means around their 10% and 90% points. Its count includes its share of the bonds, so a formally empty shell has one too.", "Energies are from the valence-band top, and states are counted down to −12 eV, or −17 for Sc 3d and S 3p. A shell may have gaps between its marks, so its centre is a mean and needn't be a level. Weight in a distant band can pull a mark far out, and the centre too.", "The shares of the highest filled and the lowest empty state are means over any states that are degenerate with them. Those within 0.3 eV can differ, since a flatter band nearby can outweigh that state.", "The rest of the states lies in shells that aren't named, such as most elements' outer s, or in no orbital, as between the atoms. At the lowest empty state it is so large that the named shells are a poor description. Most metals' empty p shells aren't projected on, so their neighbours' counts and shares take in part of that weight.", "The d shell of Sc is wide enough to take in part of the neighbours' states, so its weight in the filled states can be too high.", "The remaining notes are on the crystal's structure and ground state.", "r²SCAN puts Cu's and Ag's filled d levels too high, so such a compound's gap is typically 0.6 to 1.1 eV too narrow, and can close."], "caution": "The crystal's structure or ground state is in some doubt; see the notes after the results.", "structure": {"cell": {"a": 3.775, "c": 22.363}, "sites": [["Ag", "3a", 0, 0, 0], ["Sc", "3b", 0, 0, 0.5], ["S", "6c", 0, 0, 0.105]], "relaxed_in": "r²SCAN", "starting_structure": "a calculated one from the Alexandria database"}, "values": {"filled_shells": {"Ag 4d": {"electrons_per_atom": 9.8, "centre_eV": -3.36, "lower_mark_eV": -4.6, "upper_mark_eV": -1.9}, "Sc 3d": {"electrons_per_atom": 1.6, "centre_eV": null, "lower_mark_eV": null, "upper_mark_eV": -1.3}, "S 3p": {"electrons_per_atom": 4.9, "centre_eV": -2.47, "lower_mark_eV": -4.6, "upper_mark_eV": -1.0}}, "shares_within_0.3_eV_of_the_valence_band_top_percent": {"S 3p": 87, "Ag 4d": 8, "Sc 3d": 3, "the rest": 1}, "shares_within_0.3_eV_of_the_conduction_band_bottom_percent": {"Sc 3d": 66, "S 3p": 6, "Ag 4d": 1, "the rest": 28}, "shares_of_the_highest_filled_state_percent": {"S 3p": 90, "Ag 4d": 9, "the rest": 1}, "shares_of_the_lowest_empty_state_percent": {"Sc 3d": 46, "Ag 4d": 4, "S 3p": 2, "the rest": 48}}, "ground_state": {"method": "r²SCAN", "program": "our DFT code", "energy_above_hull_meV_per_atom": 21, "magnetic_order": "none"}, "notes_on_the_results": {"notes": ["Part of Sc 3d lies far down, among the s bands, which pull its lower mark down to −9.6 eV, and can pull its centre too, which comes out at −2.91 eV, so neither is given as a value.", "The remaining notes are on the crystal's structure and ground state.", "The crystal lies 21 meV per atom above another structure of this formula, one from Alexandria in space group C2."]}, "run_times": {"this_property": ["Our DFT code, r²SCAN single point with density of states (4 atoms, 8×8×8 k-mesh, 17×17×17 k-mesh for the density of states): 15 s on 4 vCPUs (AMD EPYC)."]}}